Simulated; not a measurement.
{"formula": "BaCu(SeO3)2", "space_group": "C2/c", "property": "shifts of the vibrations at Γ with pressure", "method": {"name": "harmonic modes at Γ, from force constants by displacements in r²SCAN, in cells with 2% less and more volume, with the shape and atoms relaxed, in the same magnetic order", "program": "The DFT code, with our own scripts for the modes and their slopes", "known_error": "We haven't tested a magnet's slopes against measurement, but in 14 insulators without moments, half of 62 measured slopes, all under 10 cm⁻¹ per GPa, were met within 0.4."}, "notes": ["A Grüneisen parameter is −d ln ν/d ln V, and a slope is that times the frequency over the bulk modulus, both at zero pressure and 0 K.", "Under 50 cm⁻¹ neither a Grüneisen parameter nor a slope counts as a value, since a small error in the forces can change them much.", "In our tests, two codes' Grüneisen parameters differed by up to 0.15 for lines above 170 cm⁻¹, and mostly by up to 0.4 for those from 90 to 150, and none under 90 was compared. For a line near 90 cm⁻¹ that pressure softens fast, they were −5.9 and −4.4.", "Polar modes are taken at their transverse frequencies.", "The magnetic order lowers the symmetry, and so splits some lines. Their means are given.", "The cell's angles change too, so the axes' changes needn't add up to the volume's.", "The remaining notes are on the crystal's structure and ground state.", "r²SCAN can choose the wrong magnetic order, or give one to a crystal that really has none."], "caution": "The crystal's structure or ground state is in some doubt; see the notes after the results.", "values": {"highest_mode_slope_cm-1_per_GPa": 2.5, "highest_mode_gruneisen_parameter": 0.11, "least_gruneisen_parameter_of_modes_from_50_cm-1": -0.15, "modes": [{"frequency_cm-1": 31, "symmetry": "Bg", "allowed_in": "Raman", "gruneisen_parameter": null, "slope_cm-1_per_GPa": null, "kinetic_energy_and_motion": "Ba 49%, Se 27%, O 23%"}, {"frequency_cm-1": 49, "symmetry": "Ag", "allowed_in": "Raman", "gruneisen_parameter": null, "slope_cm-1_per_GPa": null, "kinetic_energy_and_motion": "Ba 70%, Se 18%"}, {"frequency_cm-1": 49, "symmetry": "Au", "allowed_in": "infrared", "gruneisen_parameter": null, "slope_cm-1_per_GPa": null, "kinetic_energy_and_motion": "Se 45%, Cu 29%, O 25%; shifts SeO₃ groups"}, {"frequency_cm-1": 53, "symmetry": "Bu", "allowed_in": "infrared", "gruneisen_parameter": 0.5, "slope_cm-1_per_GPa": 0.8, "kinetic_energy_and_motion": "Se 45%, O 30%, Cu 24%; shifts SeO₃ groups"}, {"frequency_cm-1": 71, "symmetry": "Ag", "allowed_in": "Raman", "gruneisen_parameter": 0.8, "slope_cm-1_per_GPa": 1.7, "kinetic_energy_and_motion": "O 51%, Se 41%; shifts SeO₃ groups"}, {"frequency_cm-1": 76, "symmetry": "Au", "allowed_in": "infrared", "gruneisen_parameter": 1.6, "slope_cm-1_per_GPa": 3.5, "kinetic_energy_and_motion": "Ba 61%"}, {"frequency_cm-1": 77, "symmetry": "Bu", "allowed_in": "infrared", "gruneisen_parameter": 0.7, "slope_cm-1_per_GPa": 1.6, "kinetic_energy_and_motion": "Ba 60%, Cu 19%"}, {"frequency_cm-1": 77, "symmetry": "Bg", "allowed_in": "Raman", "gruneisen_parameter": 0.6, "slope_cm-1_per_GPa": 1.3, "kinetic_energy_and_motion": "O 42%, Ba 37%, Se 21%"}, {"frequency_cm-1": 85, "symmetry": "Au", "allowed_in": "infrared", "gruneisen_parameter": 0.9, "slope_cm-1_per_GPa": 2.3, "kinetic_energy_and_motion": "Se 57%, O 29%; shifts SeO₃ groups"}, {"frequency_cm-1": 92, "symmetry": "Bg", "allowed_in": "Raman", "gruneisen_parameter": 0.2, "slope_cm-1_per_GPa": 0.4, "kinetic_energy_and_motion": "Se 40%, Ba 33%, O 27%"}, {"frequency_cm-1": 108, "symmetry": "Ag", "allowed_in": "Raman", "gruneisen_parameter": 1.0, "slope_cm-1_per_GPa": 2.9, "kinetic_energy_and_motion": "Se 60%, O 33%; shifts SeO₃ groups"}, {"frequency_cm-1": 110, "symmetry": "Bu", "allowed_in": "infrared", "gruneisen_parameter": 0.5, "slope_cm-1_per_GPa": 1.4, "kinetic_energy_and_motion": "O 63%, Cu 16%; turns SeO₃ groups"}, {"frequency_cm-1": 111, "symmetry": "Bg", "allowed_in": "Raman", "gruneisen_parameter": 0.8, "slope_cm-1_per_GPa": 2.5, "kinetic_energy_and_motion": "Se 66%, O 32%; shifts SeO₃ groups"}, {"frequency_cm-1": 116, "symmetry": "Ag", "allowed_in": "Raman", "gruneisen_parameter": 0.6, "slope_cm-1_per_GPa": 2.0, "kinetic_energy_and_motion": "Se 48%, O 40%; shifts SeO₃ groups"}, {"frequency_cm-1": 118, "symmetry": "Au", "allowed_in": "infrared", "gruneisen_parameter": 0.9, "slope_cm-1_per_GPa": 2.9, "kinetic_energy_and_motion": "O 70%, Cu 26%; turns SeO₃ groups"}, {"frequency_cm-1": 135, "symmetry": "Bg", "allowed_in": "Raman", "gruneisen_parameter": 1.8, "slope_cm-1_per_GPa": 6.7, "kinetic_energy_and_motion": "O 53%, Ba 27%, Se 20%"}, {"frequency_cm-1": 140, "symmetry": "Bu", "allowed_in": "infrared", "gruneisen_parameter": 1.3, "slope_cm-1_per_GPa": 4.9, "kinetic_energy_and_motion": "Ba 62%, O 18%"}, {"frequency_cm-1": 144, "symmetry": "Ag", "allowed_in": "Raman", "gruneisen_parameter": 1.9, "slope_cm-1_per_GPa": 7.8, "kinetic_energy_and_motion": "O 69%, Se 28%; turns SeO₃ groups"}, {"frequency_cm-1": 151, "symmetry": "Bu", "allowed_in": "infrared", "gruneisen_parameter": 1.6, "slope_cm-1_per_GPa": 6.5, "kinetic_energy_and_motion": "O 51%, Se 25%, Cu 17%"}, {"frequency_cm-1": 157, "symmetry": "Au", "allowed_in": "infrared", "gruneisen_parameter": 1.3, "slope_cm-1_per_GPa": 5.6, "kinetic_energy_and_motion": "O 36%, Cu 35%, Se 26%"}, {"frequency_cm-1": 157, "symmetry": "Bg", "allowed_in": "Raman", "gruneisen_parameter": 0.7, "slope_cm-1_per_GPa": 3.1, "kinetic_energy_and_motion": "Ba 45%, O 39%, Se 16%"}, {"frequency_cm-1": 179, "symmetry": "Bu", "allowed_in": "infrared", "gruneisen_parameter": -0.15, "slope_cm-1_per_GPa": -0.7, "kinetic_energy_and_motion": "Cu 58%, O 24%, Se 17%"}, {"frequency_cm-1": 183, "symmetry": "Au", "allowed_in": "infrared", "gruneisen_parameter": 0.18, "slope_cm-1_per_GPa": 0.9, "kinetic_energy_and_motion": "Cu 52%, O 34%"}, {"frequency_cm-1": 219, "symmetry": "Ag", "allowed_in": "Raman", "gruneisen_parameter": 0.72, "slope_cm-1_per_GPa": 4.4, "kinetic_energy_and_motion": "O 91%; turns SeO₃ groups"}, {"frequency_cm-1": 231, "symmetry": "Bg", "allowed_in": "Raman", "gruneisen_parameter": 0.75, "slope_cm-1_per_GPa": 4.9, "kinetic_energy_and_motion": "O 89%; turns SeO₃ groups"}, {"frequency_cm-1": 235, "symmetry": "Au", "allowed_in": "infrared", "gruneisen_parameter": 0.54, "slope_cm-1_per_GPa": 3.6, "kinetic_energy_and_motion": "O 81%; turns SeO₃ groups"}, {"frequency_cm-1": 243, "symmetry": "Bu", "allowed_in": "infrared", "gruneisen_parameter": 0.58, "slope_cm-1_per_GPa": 3.9, "kinetic_energy_and_motion": "O 77%; turns SeO₃ groups"}, {"frequency_cm-1": 271, "symmetry": "Bg", "allowed_in": "Raman", "gruneisen_parameter": 0.67, "slope_cm-1_per_GPa": 5.1, "kinetic_energy_and_motion": "O 75%, Se 22%"}, {"frequency_cm-1": 282, "symmetry": "Ag", "allowed_in": "Raman", "gruneisen_parameter": 0.72, "slope_cm-1_per_GPa": 5.7, "kinetic_energy_and_motion": "O 82%, Se 17%; turns SeO₃ groups"}, {"frequency_cm-1": 282, "symmetry": "Au", "allowed_in": "infrared", "gruneisen_parameter": 0.29, "slope_cm-1_per_GPa": 2.2, "kinetic_energy_and_motion": "Cu 55%, O 39%"}, {"frequency_cm-1": 285, "symmetry": "Bu", "allowed_in": "infrared", "gruneisen_parameter": 0.3, "slope_cm-1_per_GPa": 2.4, "kinetic_energy_and_motion": "Cu 51%, O 42%"}, {"frequency_cm-1": 302, "symmetry": "Bu", "allowed_in": "infrared", "gruneisen_parameter": 0.37, "slope_cm-1_per_GPa": 3.1, "kinetic_energy_and_motion": "O 43%, Cu 39%, Se 18%"}, {"frequency_cm-1": 316, "symmetry": "Au", "allowed_in": "infrared", "gruneisen_parameter": 0.41, "slope_cm-1_per_GPa": 3.6, "kinetic_energy_and_motion": "O 51%, Cu 32%, Se 18%"}, {"frequency_cm-1": 353, "symmetry": "Bu", "allowed_in": "infrared", "gruneisen_parameter": 0.34, "slope_cm-1_per_GPa": 3.4, "kinetic_energy_and_motion": "O 89%; bends SeO₃ groups"}, {"frequency_cm-1": 361, "symmetry": "Au", "allowed_in": "infrared", "gruneisen_parameter": 0.31, "slope_cm-1_per_GPa": 3.2, "kinetic_energy_and_motion": "O 89%; bends SeO₃ groups"}, {"frequency_cm-1": 362, "symmetry": "Bg", "allowed_in": "Raman", "gruneisen_parameter": 0.28, "slope_cm-1_per_GPa": 2.8, "kinetic_energy_and_motion": "O 88%; bends SeO₃ groups"}, {"frequency_cm-1": 364, "symmetry": "Ag", "allowed_in": "Raman", "gruneisen_parameter": 0.28, "slope_cm-1_per_GPa": 2.9, "kinetic_energy_and_motion": "O 87%; bends SeO₃ groups"}, {"frequency_cm-1": 426, "symmetry": "Ag", "allowed_in": "Raman", "gruneisen_parameter": 0.47, "slope_cm-1_per_GPa": 5.6, "kinetic_energy_and_motion": "O 90%; bends SeO₃ groups"}, {"frequency_cm-1": 429, "symmetry": "Bg", "allowed_in": "Raman", "gruneisen_parameter": 0.45, "slope_cm-1_per_GPa": 5.4, "kinetic_energy_and_motion": "O 90%; bends SeO₃ groups"}, {"frequency_cm-1": 489, "symmetry": "Au", "allowed_in": "infrared", "gruneisen_parameter": 0.39, "slope_cm-1_per_GPa": 5.4, "kinetic_energy_and_motion": "O 80%; bends SeO₃ groups"}, {"frequency_cm-1": 491, "symmetry": "Bu", "allowed_in": "infrared", "gruneisen_parameter": 0.39, "slope_cm-1_per_GPa": 5.3, "kinetic_energy_and_motion": "O 80%; bends SeO₃ groups"}, {"frequency_cm-1": 528, "symmetry": "Bg", "allowed_in": "Raman", "gruneisen_parameter": 0.33, "slope_cm-1_per_GPa": 4.9, "kinetic_energy_and_motion": "O 87%; bends SeO₃ groups"}, {"frequency_cm-1": 529, "symmetry": "Ag", "allowed_in": "Raman", "gruneisen_parameter": 0.31, "slope_cm-1_per_GPa": 4.6, "kinetic_energy_and_motion": "O 88%; bends SeO₃ groups"}, {"frequency_cm-1": 540, "symmetry": "Bu", "allowed_in": "infrared", "gruneisen_parameter": 0.35, "slope_cm-1_per_GPa": 5.2, "kinetic_energy_and_motion": "O 73%; bends SeO₃ groups"}, {"frequency_cm-1": 559, "symmetry": "Au", "allowed_in": "infrared", "gruneisen_parameter": 0.36, "slope_cm-1_per_GPa": 5.7, "kinetic_energy_and_motion": "O 75%; bends SeO₃ groups"}, {"frequency_cm-1": 655, "symmetry": "Ag", "allowed_in": "Raman", "gruneisen_parameter": 0.33, "slope_cm-1_per_GPa": 6.1, "kinetic_energy_and_motion": "O 83%, Se 17%; stretches Se–O antisymmetrically"}, {"frequency_cm-1": 655, "symmetry": "Bg", "allowed_in": "Raman", "gruneisen_parameter": 0.33, "slope_cm-1_per_GPa": 6.0, "kinetic_energy_and_motion": "O 83%, Se 17%; stretches Se–O antisymmetrically"}, {"frequency_cm-1": 660, "symmetry": "Bu", "allowed_in": "infrared", "gruneisen_parameter": 0.34, "slope_cm-1_per_GPa": 6.2, "kinetic_energy_and_motion": "O 84%, Se 16%; stretches Se–O antisymmetrically"}, {"frequency_cm-1": 661, "symmetry": "Au", "allowed_in": "infrared", "gruneisen_parameter": 0.35, "slope_cm-1_per_GPa": 6.5, "kinetic_energy_and_motion": "O 84%, Se 16%; stretches Se–O antisymmetrically"}, {"frequency_cm-1": 725, "symmetry": "Bu", "allowed_in": "infrared", "gruneisen_parameter": 0.24, "slope_cm-1_per_GPa": 4.9, "kinetic_energy_and_motion": "O 84%, Se 15%; stretches Se–O antisymmetrically"}, {"frequency_cm-1": 761, "symmetry": "Bg", "allowed_in": "Raman", "gruneisen_parameter": 0.24, "slope_cm-1_per_GPa": 5.1, "kinetic_energy_and_motion": "O 88%; stretches Se–O"}, {"frequency_cm-1": 762, "symmetry": "Au", "allowed_in": "infrared", "gruneisen_parameter": 0.28, "slope_cm-1_per_GPa": 5.9, "kinetic_energy_and_motion": "O 88%; stretches Se–O"}, {"frequency_cm-1": 764, "symmetry": "Ag", "allowed_in": "Raman", "gruneisen_parameter": 0.25, "slope_cm-1_per_GPa": 5.2, "kinetic_energy_and_motion": "O 88%; stretches Se–O"}, {"frequency_cm-1": 814, "symmetry": "Bu", "allowed_in": "infrared", "gruneisen_parameter": 0.11, "slope_cm-1_per_GPa": 2.6, "kinetic_energy_and_motion": "O 89%; stretches Se–O"}, {"frequency_cm-1": 839, "symmetry": "Au", "allowed_in": "infrared", "gruneisen_parameter": 0.11, "slope_cm-1_per_GPa": 2.5, "kinetic_energy_and_motion": "O 85%; stretches Se–O"}, {"frequency_cm-1": 840, "symmetry": "Ag", "allowed_in": "Raman", "gruneisen_parameter": 0.11, "slope_cm-1_per_GPa": 2.5, "kinetic_energy_and_motion": "O 85%; stretches Se–O"}, {"frequency_cm-1": 840, "symmetry": "Bg", "allowed_in": "Raman", "gruneisen_parameter": 0.11, "slope_cm-1_per_GPa": 2.5, "kinetic_energy_and_motion": "O 85%; stretches Se–O"}], "bulk_modulus_GPa": 36, "percent_change_of_axes_for_1_percent_of_volume": {"a": 0.68, "b": 0.22, "c": 0.09}}, "structure": {"cell": {"a": 8.15, "b": 5.156, "c": 15.831, "beta": 90.69}, "sites": [["Ba", "4e", 0, 0.0232, 0.25], ["Cu", "4a", 0, 0, 0], ["Se", "8f", 0.1397, 0.4941, 0.4099], ["O", "8f", 0.0253, 0.2875, 0.0794], ["O", "8f", 0.0414, 0.2118, 0.9034], ["O", "8f", 0.1827, 0.4538, 0.3073]], "relaxed_in": "r²SCAN", "starting_structure": "a measured one from the Crystallography Open Database"}, "ground_state": {"method": "r²SCAN", "program": "dft", "energy_above_hull_meV_per_atom": 0, "magnetic_order": "antiferromagnetic"}, "notes_on_the_results": {"notes": ["A separate calculation of its harmonic spectrum, by frozen waves, found no imaginary mode at its own wavevectors.", "The remaining notes are on the crystal's structure and ground state.", "Without a U, the gap in r²SCAN of a compound with moments on an open d shell can be several times too narrow."]}, "run_times": {"this_property": ["r²SCAN relaxation in a fixed cell, 9 runs (40 atoms, 64 k-points, spin-polarised): from 93 s (5 steps) to 3.0 min (8 steps) on 16 vCPUs (AMD EPYC), summing to 19 min.", "r²SCAN finite-difference Γ-point phonons with their ground state, 3 runs (40 atoms, 24 k-points, spin-polarised): 15 to 50 min each on 16 vCPUs, summing to 93 min.", "Together these used 30 vCPU-hours."]}}